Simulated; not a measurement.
{"material": "amorphous SiO₂/largely crystalline HfO₂ with an oxide layer of Mg", "family": "dipole layers between amorphous silica and largely crystalline hafnia", "design": {"dopant": "Mg", "codopant": null, "share": 50}, "added_cations_1e14_per_cm2": {"Mg": 7.26}, "method": "Learned potentials made this structure. NEP89 quenched the two films, and PET-MAD relaxed them, and then, with every mass set to 25 u, melted the middle of the stack at 5000 K, held it at 3200 K for 4.5 ps, cooled it to 1400 K in 9 ps and then to 100 K, and relaxed it. r²SCAN at 500 eV (PAW, Γ point, dipole correction) then relaxed it for up to 12 steps, towards 0.12 eV/Å. Atoms tagged 0 stayed where the potentials put them, and those tagged 2 moved as one body. A threshold shift is the vacuum step of a blank, which is the same stack with a layer of HfO₂, less this stack's.", "check_against_measurements": "This method missed its check: for six elements, differences between mean shifts were 0.32 V off, where 0.25 was allowed and predicting no change gives 0.44. That supports a large change's direction, and not its size. The other quantities are unchecked.", "limits": "There is no silicon channel, gate metal or fixed charge, and the layer was put at the interface by hand. The potentials have no explicit long-range electrostatics. PET-MAD's energies favour large dipoles more than r²SCAN's do, so it probably exaggerates differences between layers. The slab's free faces can set its gap.", "note": "This is one small glass. Its step scatters by about 0.8 V from glass to glass, so only the mean of many is a prediction. A state's shares are as the DFT code divides it among the atoms, and another division would give other shares.", "caution": "Some of these results are doubtful; see the notes after them.", "zero_of_the_shifts": "The blank only adds HfO₂ to HfO₂, which should shift nothing, yet its vacuum step lies 0.26 ± 0.05 V from that of the stack with no layer, for an unknown cause. So the zero of these shifts is unsure by about that much, and those from the blank were mostly more negative than the measured ones.", "threshold_shift_of_all_cells_V": {"mean": -0.404, "standard_error": 0.085, "cells": 128, "mean_from_the_stack_with_no_layer": -0.139}, "r2SCAN": {"vacuum_step_hafnia_less_silica_eV": -0.779, "slab_gap_eV": 4.231, "highest_filled_state_shares": {"Si": 0.02, "O": 0.96, "Hf": 0.01, "Mg": 0.02}, "lowest_empty_state_shares": {"Si": 0.04, "O": 0.51, "Hf": 0.38, "Mg": 0.08}, "threshold_shift_V": -1.074, "largest_force_left_eV_per_angstrom": 0.074, "dopants": {"Mg": {"effective_coordination_number": 4.1, "oxygen_bond_angstrom": 2.03, "share_of_its_oxygens_on_Si": 0.8, "share_of_its_oxygens_on_Hf": 0.44}}, "Si_O_Si_bridges": 38, "oxygens_on_one_Si": 20, "O_O_bonds": 0}, "structure_from_the_learned_potentials": {"cell_angstrom": [10.5, 10.5, 28.0], "elements": "Si Si Si O O O O O Si O O O O O O O O O Si O Si O O O Si O O O O O Si O Si O O Si Si O Si Si Si O O O Si O O O Si O O Si O Si Si O O O O O O O O Si O O O Si Si O Si Si Hf O O Hf Hf O Hf O O O O O O Hf O Hf O Hf Hf O O Hf Hf O O O O Hf O O Hf O O O O Hf Hf Hf O Hf O O O O O Hf O O O O O Hf O Hf Hf O Hf O O O Hf O Hf O O O O O Hf O O O O Mg O Mg O O O Mg Mg O O Mg Mg Mg Mg O", "tags": "1010001100100101101101001010101101011000111101100110110100011001010110001221222122211212222212121222111211211122111121211121212211112222212111211111111111111111", "positions_angstrom": [[5.142, 10.398, 11.468], [5.356, 6.507, 5.933], [5.469, 1.742, 9.245], [4.18, 5.397, 5.772], [1.628, 4.806, 5.7], [1.114, 8.47, 7.867], [4.633, 2.771, 10.144], [5.193, 3.806, 12.426], [8.049, 5.33, 6.145], [6.78, 2.412, 8.598], [2.723, 3.214, 12.023], [6.089, 2.103, 6.081], [2.906, 4.525, 7.996], [5.153, 1.261, 12.432], [0.042, 10.028, 6.068], [9.47, 9.747, 12.351], [5.93, 9.232, 12.234], [6.75, 5.894, 5.34], [2.823, 5.616, 9.228], [8.484, 8.993, 17.319], [1.043, 8.726, 6.275], [5.423, 7.856, 9.898], [2.514, 9.02, 5.716], [9.442, 9.755, 8.401], [0.682, 1.745, 9.529], [4.476, 9.098, 7.619], [3.598, 9.955, 11.217], [7.927, 3.803, 6.653], [1.435, 0.298, 12.315], [8.487, 1.21, 6.85], [0.239, 4.588, 10.477], [2.086, 0.987, 9.839], [0.017, 8.71, 9.025], [10.476, 4.352, 12.035], [3.513, 2.834, 6.059], [4.026, 3.749, 11.262], [10.272, 0.634, 12.195], [0.571, 7.324, 5.614], [4.574, 1.642, 6.432], [4.758, 7.742, 8.453], [6.295, 2.554, 12.624], [10.119, 1.202, 10.66], [5.868, 0.413, 10.109], [9.937, 1.705, 13.353], [0.358, 5.767, 6.053], [0.824, 3.309, 9.682], [0.987, 9.148, 10.296], [5.62, 6.753, 7.516], [9.351, 6.058, 8.579], [1.417, 5.686, 10.06], [9.301, 4.976, 9.768], [4.083, 9.208, 6.038], [3.884, 5.224, 10.506], [2.572, 6.938, 13.836], [9.804, 0.37, 7.272], [9.596, 7.453, 9.406], [4.896, 7.964, 5.314], [0.142, 5.61, 7.674], [4.504, 1.344, 8.037], [1.285, 1.599, 16.972], [2.925, 5.334, 13.991], [0.369, 1.413, 7.977], [4.37, 0.25, 5.614], [7.241, 6.626, 13.883], [9.456, 5.36, 5.318], [3.651, 7.681, 12.873], [3.315, 7.041, 8.619], [2.055, 10.249, 10.872], [9.844, 8.995, 16.387], [8.207, 6.273, 7.465], [3.06, 4.377, 6.373], [7.349, 2.369, 7.062], [6.576, 7.667, 17.204], [9.804, 5.263, 22.63], [6.308, 8.07, 22.685], [7.878, 0.249, 18.337], [1.058, 9.221, 22.254], [9.806, 0.013, 22.631], [8.055, 3.97, 22.259], [6.272, 4.096, 18.386], [1.056, 7.751, 20.864], [1.054, 5.227, 20.672], [2.805, 5.263, 22.626], [4.367, 4.452, 16.37], [3.02, 9.395, 18.072], [2.806, 1.387, 21.156], [6.102, 9.436, 18.028], [8.058, 9.22, 22.259], [6.303, 2.82, 22.686], [6.305, 1.384, 21.161], [1.055, 3.971, 22.254], [8.054, 2.499, 20.872], [7.58, 2.735, 11.745], [2.807, 6.637, 21.156], [8.002, 5.044, 18.606], [4.564, 10.476, 20.673], [4.462, 1.496, 17.071], [2.807, 8.073, 22.681], [4.561, 5.227, 20.674], [4.556, 3.971, 22.256], [10.184, 3.874, 14.878], [2.666, 3.945, 18.141], [1.198, 0.194, 18.456], [8.057, 7.75, 20.87], [7.638, 1.286, 16.699], [1.822, 2.426, 14.651], [8.055, 5.224, 20.676], [2.558, 7.642, 17.194], [9.674, 5.589, 15.883], [3.102, 2.809, 16.414], [4.558, 7.751, 20.868], [9.804, 1.385, 21.158], [1.043, 6.124, 16.79], [9.738, 4.256, 17.575], [4.61, 6.989, 17.267], [6.509, 6.578, 18.979], [8.055, 10.475, 20.676], [5.94, 1.407, 15.573], [6.305, 5.261, 22.633], [9.797, 0.838, 18.902], [2.895, 7.775, 15.244], [6.601, 7.561, 15.125], [1.054, 10.476, 20.672], [0.029, 1.878, 15.351], [9.809, 8.072, 22.682], [4.56, 0.166, 18.602], [4.56, 9.221, 22.256], [1.054, 2.5, 20.865], [0.954, 5.117, 18.55], [6.854, 2.574, 14.151], [6.283, 1.215, 19.119], [9.811, 6.249, 19.134], [6.307, 6.634, 21.16], [4.556, 2.501, 20.866], [9.805, 6.636, 21.157], [6.306, 0.011, 22.634], [2.807, 0.013, 22.624], [8.166, 7.51, 12.885], [2.804, 2.823, 22.68], [5.862, 6.155, 13.183], [4.557, 5.125, 18.266], [2.809, 1.201, 19.121], [9.806, 2.822, 22.683], [0.676, 8.931, 17.381], [5.425, 10.211, 14.97], [4.916, 6.986, 11.562], [9.768, 7.71, 15.399], [9.991, 8.06, 13.43], [2.642, 6.442, 18.923], [1.035, 6.962, 13.389], [8.013, 6.153, 16.928], [4.731, 4.611, 14.337], [8.883, 3.601, 13.083], [4.318, 2.538, 14.745], [10.023, 10.391, 15.563], [1.423, 4.188, 13.384], [5.034, 8.532, 14.119], [3.183, 1.776, 13.32], [7.777, 8.991, 11.791], [8.228, 5.401, 14.331]]}, "structure_after_r2SCAN": {"cell_angstrom": [10.5, 10.5, 28.0], "elements": "Si Si Si O O O O O Si O O O O O O O O O Si O Si O O O Si O O O O O Si O Si O O Si Si O Si Si Si O O O Si O O O Si O O Si O Si Si O O O O O O O O Si O O O Si Si O Si Si Hf O O Hf Hf O Hf O O O O O O Hf O Hf O Hf Hf O O Hf Hf O O O O Hf O O Hf O O O O Hf Hf Hf O Hf O O O O O Hf O O O O O Hf O Hf Hf O Hf O O O Hf O Hf O O O O O Hf O O O O Mg O Mg O O O Mg Mg O O Mg Mg Mg Mg O", "tags": "1010001100100101101101001010101101011000111101100110110100011001010110001221222122211212222212121222111211211122111121211121212211112222212111211111111111111111", "positions_angstrom": [[5.066, 10.469, 11.504], [5.356, 6.507, 5.933], [5.461, 1.755, 9.246], [4.18, 5.397, 5.772], [1.628, 4.806, 5.7], [1.114, 8.47, 7.867], [4.614, 2.802, 10.105], [5.098, 3.871, 12.392], [8.049, 5.33, 6.145], [6.78, 2.412, 8.598], [2.657, 3.168, 11.948], [6.089, 2.103, 6.081], [2.906, 4.525, 7.996], [5.121, 1.348, 12.411], [0.042, 10.028, 6.068], [9.206, 9.787, 12.127], [5.812, 9.269, 12.229], [6.75, 5.894, 5.34], [2.787, 5.623, 9.211], [8.303, 9.01, 17.153], [1.043, 8.726, 6.275], [5.453, 7.872, 9.888], [2.514, 9.02, 5.716], [9.442, 9.755, 8.401], [0.644, 1.782, 9.517], [4.476, 9.098, 7.619], [3.491, 10.1, 11.347], [7.927, 3.803, 6.653], [1.199, 0.286, 12.301], [8.487, 1.21, 6.85], [0.217, 4.605, 10.439], [2.013, 0.998, 9.875], [0.017, 8.71, 9.025], [10.428, 4.362, 11.982], [3.513, 2.834, 6.059], [3.959, 3.743, 11.224], [10.053, 0.654, 12.087], [0.571, 7.324, 5.614], [4.574, 1.642, 6.432], [4.758, 7.742, 8.453], [6.225, 2.651, 12.582], [10.005, 1.28, 10.573], [5.804, 0.418, 10.121], [9.724, 1.729, 13.241], [0.358, 5.767, 6.053], [0.824, 3.346, 9.631], [0.965, 9.13, 10.298], [5.62, 6.753, 7.516], [9.351, 6.058, 8.579], [1.375, 5.722, 10.024], [9.267, 4.967, 9.744], [4.083, 9.208, 6.038], [3.825, 5.226, 10.481], [2.368, 7.012, 13.625], [9.804, 0.37, 7.272], [9.585, 7.455, 9.395], [4.896, 7.964, 5.314], [0.142, 5.61, 7.674], [4.504, 1.344, 8.037], [1.087, 1.617, 16.83], [2.707, 5.406, 13.801], [0.369, 1.413, 7.977], [4.37, 0.25, 5.614], [7.077, 6.678, 13.741], [9.456, 5.36, 5.318], [3.471, 7.718, 12.665], [3.315, 7.041, 8.619], [1.948, 10.274, 10.922], [9.653, 9.013, 16.209], [8.207, 6.273, 7.465], [3.06, 4.377, 6.373], [7.349, 2.369, 7.062], [6.413, 7.698, 17.037], [9.601, 5.28, 22.447], [6.104, 8.087, 22.502], [7.683, 0.254, 18.182], [0.855, 9.238, 22.071], [9.603, 0.03, 22.448], [7.852, 3.988, 22.076], [6.074, 4.128, 18.189], [0.853, 7.768, 20.681], [0.851, 5.244, 20.489], [2.602, 5.28, 22.442], [4.098, 4.541, 16.244], [2.826, 9.422, 17.877], [2.603, 1.404, 20.972], [5.917, 9.453, 17.872], [7.855, 9.237, 22.075], [6.1, 2.838, 22.503], [6.102, 1.401, 20.978], [0.852, 3.988, 22.07], [7.85, 2.517, 20.689], [7.478, 2.867, 11.669], [2.604, 6.654, 20.972], [7.811, 5.049, 18.426], [4.361, 10.494, 20.49], [4.296, 1.549, 16.943], [2.604, 8.09, 22.498], [4.358, 5.244, 20.491], [4.353, 3.988, 22.073], [10.037, 3.901, 14.741], [2.451, 3.961, 18.019], [1.004, 0.195, 18.288], [7.854, 7.767, 20.686], [7.445, 1.274, 16.543], [1.662, 2.406, 14.529], [7.852, 5.241, 20.492], [2.384, 7.669, 16.996], [9.496, 5.628, 15.725], [2.912, 2.833, 16.322], [4.356, 7.768, 20.684], [9.601, 1.402, 20.975], [0.86, 6.163, 16.616], [9.556, 4.27, 17.415], [4.439, 7.049, 17.08], [6.296, 6.584, 18.801], [7.852, 10.492, 20.493], [5.741, 1.428, 15.432], [6.102, 5.278, 22.45], [9.601, 0.856, 18.73], [2.736, 7.818, 15.047], [6.494, 7.656, 14.974], [0.851, 10.493, 20.488], [-0.162, 1.898, 15.226], [9.606, 8.09, 22.498], [4.366, 0.178, 18.429], [4.357, 9.238, 22.073], [0.851, 2.517, 20.681], [0.762, 5.148, 18.376], [6.76, 2.623, 14.104], [6.085, 1.231, 18.943], [9.609, 6.276, 18.951], [6.104, 6.652, 20.976], [4.354, 2.519, 20.683], [9.602, 6.653, 20.974], [6.103, 0.028, 22.451], [2.604, 0.031, 22.441], [7.97, 7.49, 12.658], [2.601, 2.84, 22.496], [5.653, 6.205, 13.14], [4.382, 5.202, 18.119], [2.611, 1.21, 18.941], [9.603, 2.84, 22.5], [0.486, 8.943, 17.192], [5.085, 10.266, 14.838], [4.783, 6.949, 11.483], [9.558, 7.733, 15.214], [9.753, 8.133, 13.239], [2.456, 6.481, 18.74], [0.849, 7.145, 13.176], [7.83, 6.17, 16.764], [4.512, 4.711, 14.249], [8.784, 3.688, 12.987], [4.164, 2.628, 14.655], [9.833, 10.404, 15.382], [1.327, 4.1, 13.316], [4.821, 8.545, 14.001], [3.085, 1.746, 13.269], [7.548, 8.917, 11.481], [8.065, 5.449, 14.178]]}, "notes_on_the_results": {"known_limit": "The melt's height was fixed by an assumed volume for each oxide, mostly near its crystal's, so the added thickness largely repeats that input, and says little about which volumes suit a glass. Also, the blank's own HfO₂ opens about two Si–O–Si bridges a cell, and leaves about four more oxygens on one Si, so a gain in bridges against the blank needn't mean that a layer makes any. "}, "run_times": ["melt and quench of 2 cells with the learned potential PET-MAD, 64 runs (160 atoms): 1,959 to 4,689 s each on 4 vCPUs (AMD EPYC, Intel Xeon).", "r²SCAN relaxation, 128 runs (160 atoms): 95 to 532 s each on 16 vCPUs (AMD EPYC, Intel Xeon).", "HSE06 single point, 4 runs (160 atoms): 400 to 609 s each on 16 vCPUs (AMD EPYC, Intel Xeon)."]}